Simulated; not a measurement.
{"formula": "CrRh4", "space_group": "I4/mmm", "property": "relaxed structure and formation energy", "method": {"name": "r²SCAN", "program": "dft", "known_error": "On magnetic metals in our tests, it missed measured formation enthalpies by 0.08 eV per atom and volumes by 2% on average. Its competing phases and elements may have used any of our builds. Put on one zero, their energies agreed within 0.13 meV per atom in nine of ten, but about one magnetic run in fifty ended in another state."}, "notes": ["A learned potential took the relaxation's first steps, and DFT finished it. No distortion of lower symmetry was looked for, except any that an order of spins or orbitals brings, so the crystal may be unstable against one.", "The hull is built from a list of measured and predicted phases of these elements, in the same method. Most of those were relaxed by a learned potential and then loosely by DFT, which in a few left the potential's cell as it was.", "In our tests the cohesive energies of 22 transition metals missed by 0.4 eV per atom on average, and a compound carries its elements' errors in proportion.", "The states at the Fermi level are averaged over about 0.1 eV.", "A label such as Rh1 counts that element's sites, in the structure's order.", "The formation energy is relative to antiferromagnetic bcc Cr and fcc Rh.", "r²SCAN puts the magnetic metals Cr, Fe and Co too low in energy beside many of their compounds, so one that has been made can seem unstable, most of all where that element is among its competing phases. In our tests, the formation energies of CoSb, Co₂P, Zr₂Co, HfCo₂, FeGe, FeSi and Cr₃Si lay about 0.1 to 0.2 eV per atom above measured ones, but those of Pt's alloys with Cr or Fe (CrPt₃, FePt, FePt₃ and Fe₃Pt) lay about as far below.", "r²SCAN can give a metal moments that are too large, or that the real one lacks, and can choose the wrong order."], "values": {"formation_energy_eV_per_atom": -0.079, "energy_above_hull_meV_per_atom": 45, "cohesive_energy_eV_per_atom": 5.13, "band_gap_eV": 0.0, "states_at_fermi_level_per_eV_per_atom": 1.01, "unenhanced_sommerfeld_coefficient_mJ_per_K2_per_mol_of_atoms": 2.39, "density_g_per_cm3": 11.32, "volume_Å3_per_atom": 13.6, "magnetic_order": "antiferromagnetic", "kind_of_order_is_decided_in_this_method": true, "net_moment_μB_per_formula_unit": 0.0, "dimensions_of_bonding": 3, "is_polar": false, "nearest_neighbours_Å": {"Cr–Rh": 2.65, "Rh–Rh": 2.66}, "neighbours": {"Cr": "8 Rh at 2.65 Å and 4 Cr at 2.68 Å [cuboctahedron]", "Rh1": "12 Rh (4 at 2.66, 4 at 2.68 and 4 at 2.72 Å) [cuboctahedron]", "Rh2": "4 Cr at 2.65 Å and 8 Rh (4 at 2.68 and 4 at 2.72 Å) [cuboctahedron]"}, "lowest_mixture_of_other_formulas": [{"formula": "CrRh3", "space_group": "Pm-3m", "share_of_atoms": 0.8, "formation_energy_eV_per_atom": -0.155, "structure_is_from": "the Materials Project"}, {"formula": "Rh", "share_of_atoms": 0.2}], "energy_above_that_mixture_meV_per_atom": 45}, "structure": {"cell": {"a": 2.682, "c": 18.898}, "sites": [["Cr", "2a", 0, 0, 0], ["Rh", "4e", 0, 0, 0.2005], ["Rh", "4e", 0, 0, 0.4023]], "relaxed_in": "r²SCAN", "before_relaxation": {"source": "a calculated one from the Alexandria database", "space_group": "I4/mmm", "cell": {"a": 2.699, "c": 18.822}, "sites": [["Cr", "2a", 0, 0, 0], ["Rh", "4e", 0, 0, 0.2004], ["Rh", "4e", 0, 0, 0.4077]]}}, "notes_on_the_results": {"notes": ["Another structure of this formula, one from Alexandria in space group I4/m, lies 9 meV per atom below the crystal. That structure has a formation energy of −0.088 eV per atom and 13.6 Å³ per atom, and is listed with 5 atoms in its primitive cell. On its own mesh of k-points, that structure's gap is zero in r²SCAN."]}, "run_times": {"relaxation_and_ground_state": ["The learned potential PET-OMat, first guess at the structure, which DFT may not use (5 atoms): 13 s on 4 vCPUs (AMD EPYC).", "r²SCAN single point, 10 runs: from 9 s (5 atoms, 144 k-points, spin-polarised) to 29 s (5 atoms, 1,323 k-points, spin-polarised) on 4 vCPUs (Intel Xeon), summing to 3.0 min.", "r²SCAN single point, 5 runs (spin-polarised): from 11 s (10 atoms, 324 k-points, light settings) to 64 s (20 atoms, 400 k-points, light settings) on 16 vCPUs (Intel Xeon), summing to 2.4 min.", "r²SCAN relaxation (5 atoms, 675 k-points, spin-polarised, 6 steps): 31 s on 4 vCPUs (Intel Xeon).", "r²SCAN relaxation (10 atoms, 320 k-points, spin-polarised, 5 steps): 18 s on 16 vCPUs (Intel Xeon).", "r²SCAN single point with band energies (10 atoms, 640 k-points, bands at 292 k-points, spin-polarised): 28 s on 16 vCPUs (Intel Xeon).", "Together these used 65 vCPU-minutes."]}}